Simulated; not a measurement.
{"formula": "RbNaSc2Cl8", "space_group": "R-3", "property": "relaxed structure and formation energy", "method": {"name": "r²SCAN+rVV10", "program": "dft"}, "notes": ["A learned potential took the relaxation's first steps, and DFT finished it. No distortion of lower symmetry was looked for, except any that an order of spins or orbitals brings, so the crystal may be unstable against one.", "The hull is built from a list of measured and predicted phases of these elements, in the same method. Most of those were relaxed by a learned potential and then loosely by DFT, which in a few left the potential's cell as it was.", "In our tests the cohesive energies of 22 transition metals missed by 0.4 eV per atom on average, and a compound carries its elements' errors in proportion.", "A label such as Cl1 counts that element's sites, in the structure's order.", "The formation energy is relative to bcc Rb, bcc Na, hcp Sc (ferromagnetic in r²SCAN+rVV10, unlike the real metal; the moments lower that metal by about 40 meV per Sc atom) and Cl₂ molecules.", "Our list of phases has no other structure of this formula, so none was compared.", "The gap of a halide in r²SCAN+rVV10 is typically 25 to 35% too narrow, by our tests."], "values": {"formation_energy_eV_per_atom": -2.327, "energy_above_hull_meV_per_atom": 118, "cohesive_energy_eV_per_atom": 4.07, "band_gap_eV": 4.99, "gap_is_direct": false, "least_direct_gap_eV": 5.01, "density_g_per_cm3": 2.35, "volume_Å3_per_atom": 28.38, "magnetic_order": "none", "dimensions_of_bonding": 3, "is_polar": false, "nearest_neighbours_Å": {"Sc–Cl": 2.32, "Na–Cl": 2.77, "Rb–Cl": 3.57}, "neighbours": {"Rb": "12 Cl (6 at 3.57 and 6 at 3.82 Å) [RbCl₁₂ cuboctahedron]", "Na": "6 Cl at 2.77 Å [NaCl₆ octahedron]", "Sc": "4 Cl (1 at 2.32 and 3 at 2.35 Å) [ScCl₄ tetrahedron, angles 104 to 114°]", "Cl1": "1 Sc at 2.32 Å and 3 Rb at 3.82 Å", "Cl2": "1 Sc at 2.35 Å, 1 Na at 2.77 Å and 1 Rb at 3.57 Å"}, "lowest_mixture_of_other_formulas": [{"formula": "Rb3Sc2Cl9", "space_group": "R-3c", "share_of_atoms": 0.389, "formation_energy_eV_per_atom": -2.495, "structure_is_by_analogy": true}, {"formula": "ScCl3", "space_group": "R-3", "share_of_atoms": 0.333, "formation_energy_eV_per_atom": -2.51, "structure_is_from": "the Materials Project"}, {"formula": "Na3ScCl6", "space_group": "P2_1/c", "share_of_atoms": 0.278, "formation_energy_eV_per_atom": -2.299, "structure_is_from": "the Materials Project"}], "energy_above_that_mixture_meV_per_atom": 118}, "structure": {"cell": {"a": 6.623, "c": 26.893}, "sites": [["Rb", "3a", 0, 0, 0], ["Na", "3b", 0, 0, 0.5], ["Sc", "6c", 0, 0, 0.2464], ["Cl", "6c", 0, 0, 0.3328], ["Cl", "18f", 0.0205, 0.3541, 0.5585]], "relaxed_in": "r²SCAN+rVV10", "before_relaxation": {"source": "a calculated one from the Alexandria database", "space_group": "R-3", "cell": {"a": 6.852, "c": 28.427}, "sites": [["Rb", "3a", 0, 0, 0], ["Na", "3b", 0, 0, 0.5], ["Sc", "6c", 0, 0, 0.247], ["Cl", "6c", 0, 0, 0.3291], ["Cl", "18f", 0.0051, 0.3465, 0.5586]]}}, "notes_on_the_results": {"notes": ["Through its 6 Cl, Na shares corners with 6 Sc. Through its 4 Cl, Sc shares corners with 3 Na. That count leaves out Rb.", "No moments survive from a start with parallel spins.", "The band gap is indirect, from the zone-boundary point k = (0, 0.5, 1) to a point near k = (0.24, 0.38, 0.26). At their nearest, the two edges' k-points lie 0.29 Å⁻¹ apart. The least direct gap lies at a point near k = (0.19, 0.38, 0.92). Here k is in the reciprocal axes of the conventional cell."], "on_the_method": {"known_error": "On compounds with a large volume per atom in our tests, it missed measured formation enthalpies by 0.06 eV per atom and volumes by 1.7% on average. Its competing phases and elements may have used any of our builds. Put on one zero, their energies agreed within 0.13 meV per atom in nine of ten, but about one magnetic run in fifty ended in another state."}}, "run_times": {"relaxation_and_ground_state": ["The learned potential PET-MAD, first guess at the structure, which DFT may not use (12 atoms): 11 s on 4 vCPUs (Intel Xeon).", "r²SCAN+rVV10 single point (12 atoms, 32 k-points, spin-polarised): 12 s on 4 vCPUs (Intel Xeon).", "r²SCAN+rVV10 single point (12 atoms, 196 k-points): 7 s on 16 vCPUs (Intel Xeon).", "r²SCAN+rVV10 relaxation (12 atoms, 32 k-points, 6 steps): 26 s on 16 vCPUs (Intel Xeon).", "r²SCAN+rVV10 single point with band energies, 2 runs (12 atoms, 32 k-points): 6 s (bands at 39 k-points) and 7 s (bands at 52 k-points) on 16 vCPUs (Intel Xeon).", "Together these used 14 vCPU-minutes."]}}